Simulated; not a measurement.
{"formula": "LiMnP", "space_group": "P4/nmm", "property": "refractive index and optical absorption", "method": {"name": "r²SCAN by independent particles, moved to HSE06's gap, without excitons, local fields, phonons or spin–orbit coupling", "program": "dft", "known_error": "We have no test on magnets, and in our tests on 54 other crystals with direct gaps over 1.2 eV, it missed the refractive index measured below the gap by 3% on average."}, "notes": ["In a magnet one shift for all transitions is crude, and those within an ion's own shell, which colour many such crystals, are missing.", "The onsets share the error of HSE06's gap. In our tests on 44 magnetic insulators of 3d metals, HSE06 missed the measured gap, mostly an edge of absorption, by 0.7 eV on average, and was usually too wide.", "The remaining notes are on the crystal's structure and ground state.", "r²SCAN can choose the wrong magnetic order, or give one to a crystal that really has none."], "caution": "Some of these results are doubtful; see the notes after them.", "structure": {"origin_choice": 2, "cell": {"a": 3.899, "c": 6.225}, "sites": [["Li", "2c", 0.25, 0.25, 0.3583], ["Mn", "2a", 0.75, 0.25, 0], ["P", "2c", 0.25, 0.25, 0.7695]], "relaxed_in": "r²SCAN", "starting_structure": "a calculated one from the Materials Project"}, "values": {"refractive_index_at_long_wavelengths": 3.1, "electronic_permittivity": 9.59, "refractive_index_at_589_nm": 3.79, "refractive_index_at_589_nm_by_polarisation": {"across c": 3.97, "along c": 3.41}, "birefringence_at_long_wavelengths": 0.441, "birefringence_at_589_nm": 0.561, "abbe_number": null, "onset_of_direct_absorption_at_1_per_μm_eV": 1.84, "onset_above_band_gap_eV": 0.41, "onset_of_direct_absorption_at_10_per_μm_eV": 2.21, "direct_absorption_at_589_nm_per_μm": 8.7, "efficiency_of_an_ideal_solar_cell_0.5_μm_thick_by_direct_absorption_percent": 19.0}, "ground_state": {"method": "r²SCAN", "program": "dft", "energy_above_hull_meV_per_atom": 8, "magnetic_order": "antiferromagnetic"}, "notes_on_the_results": {"notes": ["Every transition is moved up by 0.66 eV, which makes the least direct gap 1.84 eV, as in HSE06. The band gap in HSE06 is 1.43 eV, and without phonons nothing is absorbed between the two.", "The transition across r²SCAN's least direct gap, at Z, is allowed: its Kane energy 2|p|²/m is 2.30 eV, as a mean over polarisations (3.5 across c and 0.00 along c). That is summed over the 2 transitions within about 0.03 eV of the lowest.", "The polarisations' onsets lie close together: their spread, from where one reaches 1 per μm to where all do, is 0.06 eV.", "Up to 9 eV, the mean ε₂, smoothed by 0.1 eV, has peaks of 13 at 2.9 eV, 11 at 4.0 eV and 8.8 at 6.8 eV.", "Light of 589 nm lies above the direct gap, so the index there is the real part of a complex one, which we haven't tested and which can change fast with the wavelength. The mean index rises by 0.1056 from 656 to 486 nm, for an Abbe number of 26.5, which doesn't count, since the crystal absorbs at or near those wavelengths.", "Sunlight (AM1.5G) offers 31.8 mA/cm² above the band gap of 1.43 eV, of which a film 500 nm thick on a mirror, with no reflection at its front, absorbs 18.5 by direct transitions. With only the radiative loss of a perfect absorber with that gap, a film's efficiency would be 19.0%. With so indirect a gap a real film also absorbs with a phonon's help, as silicon does, and could be far more efficient.", "The remaining notes are on the crystal's structure and ground state.", "The crystal lies 8 meV per atom above another structure of this formula, one from the Materials Project in space group P4/nmm too but with its atoms arranged differently.", "Without a U, the gap in r²SCAN of a compound with moments on an open d shell can be several times too narrow."]}, "run_times": {"this_property": ["HSE06 single point with band energies (6 atoms, 72 k-points, bands at 2 k-points, spin-polarised): 15 s on 16 vCPUs (AMD EPYC).", "r²SCAN single point with independent-particle optics (6 atoms, 384 k-points, 192-point k-mesh for the optics, 54 bands, k·p interpolation between the k-points, spin-polarised): 30 s on 4 vCPUs (AMD EPYC).", "r²SCAN single point with independent-particle optics (6 atoms, 384 k-points, 1 k-point for the optics, 19 empty bands, spin-polarised): 29 s on 4 vCPUs (Intel Xeon).", "Together these used 7.9 vCPU-minutes."]}}